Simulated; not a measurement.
{"formula": "LiWBr6", "space_group": "C2/m", "property": "Bader charges", "method": {"name": "r²SCAN+U+rVV10 (U = 3 eV on W), with Bader's analysis of the density", "program": "our DFT code", "known_error": "In our tests on over 100 crystals, our DFT code's and VASP's mean charges of an element differed by 0.01 e in the median, and by about 0.3 e at most, in perchlorates, where our DFT code's match a calculation with all the electrons."}, "notes": ["Sites are numbered by element in the order of the structure's list, and are given only where an element's atoms differ by 0.05 e or more.", "A Bader charge is not an oxidation state: in a salt it's usually smaller, and in an alloy it also counts how the atoms share the space.", "Our own script averages the atoms' charges, and gives any maximum of the density on a bond between two like atoms of a non-metal or metalloid to those atoms.", "The values leave out spin–orbit coupling.", "The remaining notes are on the crystal's structure and ground state.", "The magnetic orders were compared without spin–orbit coupling, which is strong on W, and can change which is lowest.", "r²SCAN+U+rVV10 can choose the wrong magnetic order, or give one to a crystal that really has none."], "caution": "The crystal's structure or ground state is in some doubt; see the notes after the results.", "structure": {"cell": {"a": 6.624, "b": 11.197, "c": 6.55, "beta": 111.72}, "sites": [["Li", "2a", 0, 0, 0], ["W", "2d", 0, 0.5, 0.5], ["Br", "4i", 0.2728, 0, 0.7225], ["Br", "8j", 0.2397, 0.3412, 0.7463]], "relaxed_in": "r²SCAN+U+rVV10 (U = 3 eV on W)", "starting_structure": "a calculated one from the Alexandria database"}, "values": {"mean_charges_e": {"Li": 0.91, "W": 2.01, "Br": -0.49}, "charges_of_unlike_sites_e": {"Br1": -0.43, "Br2": -0.52}, "mean_basin_volumes_Å3": {"Li": 3.9, "W": 13.2, "Br": 34.8}}, "ground_state": {"method": "r²SCAN+U+rVV10", "program": "our DFT code", "energy_above_hull_meV_per_atom": 23, "magnetic_order": "antiferromagnetic"}, "notes_on_the_results": {"notes": ["The remaining notes are on the crystal's structure and ground state.", "The gap in r²SCAN+U+rVV10 may be too narrow, but a U on Mo or W can also open a gap in a crystal that is really a metal."]}, "run_times": {"this_property": ["Our DFT code, r²SCAN+U+rVV10 single point with Bader charges (16 atoms, 96 k-points, spin-polarised): 45 s on 16 vCPUs (Intel Xeon)."]}}